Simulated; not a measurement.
{"formula": "HfV6P4", "space_group": "P-6m2", "property": "magnetic moments under pressure", "method": {"name": "r²SCAN, from cells of slightly less and more volume with the shape and atoms relaxed, at 0 K", "program": "dft", "known_error": "In our tests of r²SCAN on three strongly magnetic metals, the net moment's fall with pressure was within 12% of the measured one in two of them, but three times too small in YFe₂, and in 29 crystals whose d ln m/d ln V was 1 or more, another meta-GGA found no magnetic order in half, and typically differed by a factor of two in the rest."}, "notes": ["The values leave out spin–orbit coupling.", "The remaining notes are on the crystal's structure and ground state.", "r²SCAN can give a metal moments that are too large, or that the real one lacks, and can choose the wrong order."], "structure": {"cell": {"a": 7.248, "c": 3.271}, "sites": [["Hf", "1a", 0, 0, 0], ["V", "3j", 0.5323, 0.4677, 0], ["V", "3k", 0.2015, 0.7985, 0.5], ["P", "1c", "1/3", "2/3", 0], ["P", "3k", 0.8202, 0.1798, 0.5]], "relaxed_in": "r²SCAN", "starting_structure": "a calculated one, made by putting other elements into a structure from the Materials Project or the Crystallography Open Database and relaxing it with the learned potential PET-OMat"}, "values": {"log_moment_slope_with_log_volume": 6.35, "hydrostatic_bulk_modulus_GPa": 184}, "ground_state": {"method": "r²SCAN", "program": "dft", "energy_above_hull_meV_per_atom": 59, "magnetic_order": "ferrimagnetic"}, "notes_on_the_results": {"notes": ["With 2% less and more volume (steps of 0.02 in ln V), and the shape and atoms relaxed, in the same magnetic order, the pressure changes by +3.88 and −3.48 GPa, which is a bulk modulus of 184 GPa. Each 1% of volume changes a by 0.32% and c by 0.37%.", "The integral of the spin density's size, which is 0.43 μB per atom, changes by −12.04% when squeezed and by +13.35% when stretched, so d ln m/d ln V is 6.35. The net moment changes by −0.026 and +0.008 μB per formula unit."]}, "run_times": {"this_property": ["r²SCAN relaxation in a fixed cell, 5 runs (11 atoms, 735 k-points, spin-polarised): from 20 s (1 step) to 52 s (3 steps) on 16 vCPUs, summing to 3.1 min."]}}